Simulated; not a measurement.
{"formula": "LuRhGe", "space_group": "Pnma", "property": "orbital make-up of the electronic states", "method": {"name": "r²SCAN, with Löwdin's projections of the states", "program": "our DFT code", "known_error": "In our tests on 61 crystals, our DFT code and VASP agreed within 0.05 eV on a centre and 1 point on a share nine times in ten, but another choice of orbitals often changes a share by 10 to 60% of itself, and typically moves a centre by 0.1 eV, or by 0.3 for an early metal's d and 0.7 for a metal's p."}, "notes": ["Our DFT code projects the states on free atoms' orbitals, made orthogonal by Löwdin's method, and our own script averages over energy, so counts and shares are approximate.", "A shell's centre is the mean energy of the middle 80% of its filled states, over all its element's atoms, and its marks are the means around their 10% and 90% points. Its count includes its share of the bonds, so a formally empty shell has one too.", "Energies are from the Fermi level, and states are counted down to −12 eV, or −17 for Lu 5d, Ge 4s and Ge 4p. A shell may have gaps between its marks, so its centre is a mean and needn't be a level. Weight in a distant band can pull a mark far out, and the centre too.", "Densities of states are of both spins, and are converged to about 5%, except beside narrow peaks and in dips. Those at the Fermi level are averaged over about 0.1 eV, so beside a steep edge they take in its tail.", "The rest of the states lies in shells that aren't named, such as most elements' outer s, or in no orbital, as between the atoms. Most metals' empty p shells aren't projected on, so their neighbours' counts and shares take in part of that weight.", "The d shell of Lu is wide enough to take in part of the neighbours' states, so its weight in the filled states and at the Fermi level can be too high.", "r²SCAN puts Lu's filled 4f levels too high, so their centre is too shallow.", "These states are calculated without spin–orbit coupling, which would split Lu 4f."], "values": {"filled_shells": {"Lu 5d": {"electrons_per_atom": 2.1, "centre_eV": -2.88, "lower_mark_eV": -8.1, "upper_mark_eV": -0.5}, "Lu 4f": {"electrons_per_atom": 14.0, "centre_eV": -4.81, "lower_mark_eV": -4.9, "upper_mark_eV": -4.7}, "Rh 4d": {"electrons_per_atom": 8.3, "centre_eV": -2.81, "lower_mark_eV": -4.6, "upper_mark_eV": -1.3}, "Ge 4s": {"electrons_per_atom": 1.3, "centre_eV": -9.38, "lower_mark_eV": -10.2, "upper_mark_eV": -5.4}, "Ge 4p": {"electrons_per_atom": 2.9, "centre_eV": -3.38, "lower_mark_eV": -5.3, "upper_mark_eV": -0.7}}, "states_at_the_fermi_level_per_eV_per_atom": 0.34, "mean_states_per_eV_per_atom_in_ranges_from_the_fermi_level": {"−1.5 to 0 eV": 0.58, "−0.3 to 0 eV": 0.42, "0 to 0.3 eV": 0.37, "0 to 1.5 eV": 0.46}, "shares_at_the_fermi_level_percent": {"Lu 5d": 36, "Rh 4d": 32, "Ge 4p": 24, "Ge 4s": 2, "the rest": 6}, "states_at_the_fermi_level_per_eV_per_atom_of_its_element": {"Lu 5d": 0.37, "Lu 4f": 0.002, "Rh 4d": 0.33, "Ge 4s": 0.021, "Ge 4p": 0.25}}, "structure": {"cell": {"a": 6.747, "b": 4.219, "c": 7.498}, "sites": [["Lu", "4c", 0.0071, 0.25, 0.1951], ["Rh", "4c", 0.1557, 0.25, 0.565], ["Ge", "4c", 0.2847, 0.25, 0.8911]], "relaxed_in": "r²SCAN", "starting_structure": "a measured one from the Crystallography Open Database"}, "ground_state": {"method": "r²SCAN", "program": "our DFT code", "energy_above_hull_meV_per_atom": 0, "magnetic_order": "none"}, "notes_on_the_results": {"notes": ["Within 1.5 eV of the Fermi level the density of states, per eV and atom and averaged over about 0.1 eV, is highest (0.77) at −0.80 eV. Within 1.5 eV of the Fermi level it is lowest (0.26) at the upper end of that range."]}, "run_times": {"this_property": ["Our DFT code, r²SCAN single point with density of states (12 atoms, 270 k-points, 1,440-point k-mesh for the density of states): 53 s on 16 vCPUs (AMD EPYC)."]}}